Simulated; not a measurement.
{"formula": "Rb2KInF6", "space_group": "P2_1/c", "property": "Seebeck coefficient against doping and temperature", "of": {"carriers": "electrons"}, "method": {"name": "Boltzmann equation at a constant relaxation time, on HSE06's bands with spin–orbit coupling, as our own script fitted them to its levels and r²SCAN's", "program": "The DFT code and BoltzTraP2 26.3.1", "known_error": "In our only tests with gaps over 1 eV in r²SCAN, on three oxides and TiCoSb, whose gaps reach 2.2 eV, it fell short of all 14 measured coefficients, typically by a third."}, "notes": ["BoltzTraP2 interpolated the bands from 214 k-points that symmetry leaves distinct, and misses further points near the edges by about 2 meV.", "Each mass is that of one parabolic band with as many electrons and the same conductivity or Seebeck coefficient.", "The values without an axis are for grains of all orientations side by side. In so low a symmetry the axes are the conductivity's principal ones, which are found anew at each doping and temperature.", "While one sign of carrier conducts, the coefficient depends on how the relaxation time changes with energy, and not on its length. The second set of values has scattering in proportion to the density of states, which in doped crystals missed measurements by more, nearly always falling short, and sometimes had the wrong sign.", "The highest power factor is sought among the dopings of 10¹⁷ to 10²¹ per cm³ that give the coefficient the carriers' own sign, and leave the Fermi level within 0.5 eV of the gap.", "Doping only moves the Fermi level in the static crystal's bands, which is crude at 10²¹ per cm³. Phonon drag and polarons are left out, and whether the crystal can be so doped or so heated isn't calculated.", "The remaining notes are on the crystal's structure and ground state.", "The gap of a halide in r²SCAN is typically 25 to 35% too narrow, by our tests."], "caution": "Some of these results are doubtful; see the notes after them.", "values": {"net_doping_per_cm3": [1e+18, 1e+19, 1e+20, 1e+21], "seebeck_coefficient_microvolt_per_K": {"300 K": [-418, -226, -76, null], "600 K": [-508, -312, -135, null], "900 K": [-562, -365, -179, null]}, "seebeck_coefficient_with_scattering_by_density_of_states_microvolt_per_K": {"300 K": [-369, -183, -50, null], "600 K": [-460, -266, -97, null], "900 K": [-512, -316, -135, null]}, "seebeck_coefficient_by_axis_microvolt_per_K": {"best conducting": {"300 K": [-418, -226, -76, null], "600 K": [-509, -313, -135, null], "900 K": [-562, -365, -179, null]}, "second": {"300 K": [-418, -226, -75, null], "600 K": [-509, -313, -135, null], "900 K": [-562, -365, -179, null]}, "third": {"300 K": [-418, -226, -76, null], "600 K": [-508, -312, -134, null], "900 K": [-562, -365, -179, null]}}, "conductivity_over_relaxation_time_1e18_per_ohm_m_s": {"300 K": [0.05, 0.5, 4.8, null], "600 K": [0.048, 0.48, 4.7, null], "900 K": [0.047, 0.47, 4.6, null]}, "conductivity_over_relaxation_time_by_axis_1e18_per_ohm_m_s": {"best conducting": {"300 K": [0.05, 0.5, 4.8, null], "600 K": [0.049, 0.49, 4.7, null], "900 K": [0.047, 0.47, 4.6, null]}, "second": {"300 K": [0.05, 0.5, 4.8, null], "600 K": [0.048, 0.48, 4.7, null], "900 K": [0.047, 0.47, 4.6, null]}, "third": {"300 K": [0.05, 0.49, 4.8, null], "600 K": [0.048, 0.48, 4.7, null], "900 K": [0.047, 0.47, 4.6, null]}}, "fermi_level_above_the_conduction_band_bottom_eV": {"300 K": [-0.06, 0.01, 0.13, null], "600 K": [-0.18, -0.05, 0.12, null], "900 K": [-0.31, -0.13, 0.09, null]}, "conductivity_mass_in_electron_masses": {"300 K": [0.57, 0.57, 0.59, null], "600 K": [0.58, 0.58, 0.6, null], "900 K": [0.6, 0.6, 0.61, null]}, "seebeck_mass_in_electron_masses": {"300 K": [0.56, 0.56, 0.56, null], "600 K": [0.56, 0.56, 0.57, null], "900 K": [0.57, 0.57, 0.57, null]}, "highest_power_factor_over_relaxation_time_1e10_W_per_m_K2_s": {"300 K": 3.1, "600 K": 8.6, "900 K": 16}, "doping_at_that_power_factor_per_cm3": {"300 K": 4e+19, "600 K": 1e+20, "900 K": 2e+20}, "seebeck_coefficient_at_that_power_factor_microvolt_per_K": {"300 K": -129, "600 K": -135, "900 K": -134}, "gap_of_these_bands_eV": 7.65}, "structure": {"cell": {"a": 6.389, "b": 6.48, "c": 11.075, "beta": 125.08}, "sites": [["Rb", "4e", 0.259, 0.0378, 0.75], ["K", "2a", 0, 0, 0], ["In", "2d", 0.5, 0, 0.5], ["F", "4e", 0.2035, 0.0247, 0.2772], ["F", "4e", 0.2754, 0.6875, 0.0354], ["F", "4e", 0.3599, 0.2404, 0.0432]], "relaxed_in": "r²SCAN", "starting_structure": "a measured one from the Crystallography Open Database"}, "ground_state": {"method": "r²SCAN", "program": "dft", "energy_above_hull_meV_per_atom": 0, "magnetic_order": "none"}, "notes_on_the_results": {"notes": ["The bands are r²SCAN's, corrected by a fit to HSE06's own levels at 48 k-points. Near the edges the fit misses a point that is left out of it by about 10 meV, on average.", "The bands have a gap of 7.65 eV, against a gap of 6.37 eV in r²SCAN with spin–orbit coupling.", "Within 0.3 eV of their bottom, the conduction bands have minima at Γ (one valley). Near the valence band's top the fit misses one of HSE06's own levels by 45 meV.", "A null Seebeck coefficient at one doping is where the Fermi level would lie over 0.5 eV beyond the gap, which wasn't calculated."]}, "run_times": {"this_property": ["r²SCAN+SOC single point with band energies, 7 runs (20 atoms, 24 k-points): from 13 s (bands at 6 k-points) to 54 s (bands at 57 k-points) on 16 vCPUs (Intel Xeon), summing to 4.6 min.", "Gaussian-process model of a hybrid's correction to the bands, 4 runs: 1 to 2 s each on 4 vCPUs (Intel Xeon), summing to 6 s.", "HSE06+SOC single point with band energies, 4 runs (20 atoms, 12 k-points, light settings): from 81 s (bands at 9 k-points) to 2.7 min (bands at 12 k-points) on 32 vCPUs (Intel Xeon), summing to 7.6 min.", "BoltzTraP2, band interpolation and Boltzmann transport (20 atoms, 30 bands, 214 irreducible k-points): 5 s on 4 vCPUs (Intel Xeon).", "BoltzTraP2, band interpolation and search for valleys (20 atoms, 30 bands, 214 irreducible k-points): 2 s on 4 vCPUs (Intel Xeon).", "Together these used 5.3 vCPU-hours."]}}